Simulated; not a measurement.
{"formula": "TlCoInCl6", "space_group": "C2", "property": "magnetic ground state among collinear orders", "method": {"name": "r²SCAN+U+rVV10 (U = 2.3 eV on Co)", "program": "dft", "known_error": "On oxides and halides with a U in our tests, it told rightly whether a magnet has a net moment or is an antiferromagnet in 158 of 184, missed measured ordered moments by 0.3 μB on average, and gave an order to 10 of 11 that really have none. Its competing phases and elements may have used any of our builds. Put on one zero, their energies agreed within 0.13 meV per atom in nine of ten, but about one magnetic run in fifty ended in another state."}, "notes": ["The moments are spins alone, and a site's is that within a sphere whose radius is about 0.4 of its atom's shortest bond.", "A label such as Cl3 counts that element's sites, in the structure's order.", "The values with spin–orbit coupling rest on a further run, with no atom moved and the spins started along c. All the others leave it out.", "The crystal's structure is within 0.1 Å of space group P312.", "In our tests on five chlorides and bromides, the gap in r²SCAN with a U was up to 1.5 eV too narrow.", "With a U, an order of the d orbitals can distort a crystal far more than it really does."], "caution": "Some of these results are doubtful; see the notes after them.", "values": {"magnetic_order": "antiferromagnetic", "kind_of_order_is_decided_in_this_method": false, "net_moment_μB_per_formula_unit": 0.0, "site_moments_μB": {"Co": [2.68, -2.68], "Cl3": [0.03, -0.03], "Cl1": [0.03, -0.03], "Cl2": [0.03, -0.03]}, "with_spin_orbit": {"sizes_of_spin_moments_μB": {"Co": 2.68}}, "without_it_on_the_same_k_points": {"sizes_of_spin_moments_μB": {"Co": 2.68}}, "list_of_orders": [{"order": "the ground state's order (spins opposed in all of the Co–Co pairs at 6.43 Å, half at 6.45 Å and all at 6.96 Å)", "energy_meV_per_magnetic_atom": -0.5}, {"order": "spins opposed in none of the Co–Co pairs at 6.43 Å, all at 6.45 Å and all at 6.96 Å", "energy_meV_per_magnetic_atom": -0.4}, {"order": "spins opposed in all of the Co–Co pairs at 6.43 Å, half at 6.45 Å and none at 6.96 Å", "energy_meV_per_magnetic_atom": -0.4}, {"order": "spins opposed in none of the Co–Co pairs at 6.43 Å, none at 6.45 Å and all at 6.96 Å", "energy_meV_per_magnetic_atom": -0.4}, {"order": "parallel spins", "energy_meV_per_magnetic_atom": 0}]}, "structure": {"cell": {"a": 6.426, "b": 11.189, "c": 6.962, "beta": 90.16}, "sites": [["Tl", "2a", 0, 0, 0], ["Co", "2b", 0, 0.6666, 0.5], ["In", "2b", 0, 0.3336, 0.5], ["Cl", "4c", 0.1243, 0.5042, 0.7078], ["Cl", "4c", 0.1774, 0.813, 0.7042], ["Cl", "4c", 0.1904, 0.1826, 0.705]], "relaxed_in": "r²SCAN+U+rVV10 (U = 2.3 eV on Co)", "starting_structure": "a calculated one from the Alexandria database"}, "ground_state": {"method": "r²SCAN+U+rVV10", "program": "dft", "energy_above_hull_meV_per_atom": 24}, "notes_on_the_results": {"notes": ["By their coarse meshes of k-points, the list's energies can be several meV off.", "The lowest orders that were compared lie within 1 meV per magnetic atom of each other, so in this method the crystal would order only below about 10 K, if at all, unless other pairs of spins couple more strongly.", "The crystal's relaxation began in space group P312 with 9 atoms in the primitive cell, and didn't keep that symmetry.", "The magnetic order is undecided, since the lowest states are too close to rank with confidence. One of them has a net moment of 3.0 μB per formula unit, and the values are for another. Spins are opposed in all of the Co–Co pairs at 6.43 Å and in half at 6.45 Å. The spins form alternating (1 1 −1) layers, 4.4 Å apart. With its spins parallel, the net moment is 3.00 μB per formula unit, which counts the spin outside the spheres too.", "This is the lowest state found from seven collinear starts. The list's distances and energies, per Co, are from rougher runs with fewer k-points, on the structure relaxed from parallel spins. With the full k-points, and relaxed only where that promised a gain, this state lies 0.5 meV per Co below parallel spins. Relaxing this order promised next to no gain, so its structure is the one to which the parallel start relaxed. The gap depends on the order: in r²SCAN+U+rVV10 and on the same k-points, another state, with a net moment of 3.0 μB per formula unit, has a gap that is 0.18 eV narrower. The list leaves out further states, from −0.3 up.", "The electrons with a U may settle in several states, and this is the lowest that a search found in this cell. The orbitals with a U have less symmetry than the starting structure, and the atoms were free to follow. A run that starts from free atoms' orbitals, with high parallel spins, ends instead in a metal. That lies 102 meV per atom above the lowest state that a search of the orbitals finds, with both on a starting guess that a learned potential had relaxed and DFT hadn't."]}}